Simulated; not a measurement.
{"formula": "Hf2ZrPt2", "space_group": "P4/mbm", "property": "electric field gradients and quadrupole couplings", "method": {"name": "r²SCAN", "program": "dft", "known_error": "These runs use's own PAW data, which differ from the ground state's."}, "notes": ["The gradients are for atoms at rest. Vzz is the tensor's principal value of largest size. A coupling is the size of eQVzz/h, for the isotope's tabulated quadrupole moment Q (Stone, IAEA, INDC(NDS)-0833, 2021).", "Spin–orbit coupling is left out, which can move the gradients at and beside Hf and Pt. In our tests it moved some heavy elements' by next to nothing, and Bi's in Bi₂Se₃ by over half.", "We haven't compared a gradient at Pt with measurement, so the known error doesn't cover it."], "caution": "Some of these results are doubtful; see the notes after them.", "structure": {"cell": {"a": 7.63, "c": 3.355}, "sites": [["Hf", "4g", 0.166, 0.666, 0], ["Zr", "2b", 0, 0, 0.5], ["Pt", "4h", 0.3685, 0.8685, 0.5]], "relaxed_in": "r²SCAN", "starting_structure": "a calculated one from the Alexandria database"}, "values": {"sites": {"Hf": {"Vzz_1e21_V_per_m2": 12.5, "asymmetry": 0.7, "isotope": "177Hf", "quadrupole_coupling_size_MHz": 1022, "highest_NQR_line_MHz": 207}, "Zr": {"Vzz_1e21_V_per_m2": 9.14, "asymmetry": 0.0, "isotope": "91Zr", "quadrupole_coupling_size_MHz": 38.9, "highest_NQR_line_MHz": 11.7}, "Pt": {"Vzz_1e21_V_per_m2": 38.2, "asymmetry": 0.12, "Vzz_axis": "along c"}}}, "ground_state": {"method": "r²SCAN", "program": "dft", "energy_above_hull_meV_per_atom": 62, "magnetic_order": "none"}, "notes_on_the_results": {"notes": ["By Löwdin's projections in the DFT code, Pt's d orbitals hold 8.87 electrons, and dxy + dx²−y² − (dxz + dyz)/2 − dz² is −0.08, with z along the axis of Vzz. These counts move charge from anions to cations, so they compare only between sites with like neighbours, and to about 0.03 electron. A positive imbalance makes Vzz more positive, but uneven p orbitals, which aren't counted, often outweigh it.", "The gradient at Pt is what is left of large parts that cancel.", "At Hf and Zr, a coarser mesh of k-points may change the gradient by up to a quarter, or by 0.04 × 10²¹ V/m² where it is small."]}, "run_times": {"this_property": ["r²SCAN single point with electric field gradients (10 atoms, 2,106 k-points): 3.9 min on 4 vCPUs (Intel Xeon).", "r²SCAN single point with electric field gradients on a coarser k-mesh as a check (10 atoms, 980 k-points): 2.0 min on 4 vCPUs (Intel Xeon).", "r²SCAN single point (10 atoms, 450 k-points): 24 s on 4 vCPUs (AMD EPYC).", "Together these used 25 vCPU-minutes."]}}